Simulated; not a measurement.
{"formula": "CaSn3", "space_group": "Pm-3m", "property": "optical response and colour of a metal", "method": {"name": "r²SCAN", "program": "dft", "known_error": "In our tests on 21 metals, its reflectance near 633 nm missed the measured one by 4 percentage points in the median, but by 19 to 28 in copper, TiN and AuAl₂, and in an earlier test by 38 in VN."}, "notes": ["The spectrum is that of independent particles, without local fields or spin–orbit coupling. The free electrons' damping isn't calculated, but taken as 0.1 eV. The transitions between bands are smeared by 0.1 eV, and their lifetimes, which would smooth peaks and dips, are left out.", "A reflectance is a flat surface's at normal incidence, and the colour is that of its mirror reflection in daylight. They and ε are means over polarisations. The film is free-standing and has that mean ε, and the sunlight is AM1.5G. The sphere is far smaller than the wavelength, and a value for a range is a mean over photon energy.", "The lowest plasmon is taken as the first energy at which ε₁ rises through zero with an ε₂ under 2, or under 5 if that zero is sharp. The strongest peak of energy loss can lie far higher. Over 8 eV ε₁ often grazes zero, so the plasmon can be many eV wide, and another zero could have counted. Its energy hasn't been tested against measurement.", "The remaining notes are on the crystal's structure and ground state.", "r²SCAN puts grey tin, the reference for Sn, about 0.1 eV per atom too far below white tin, the metal (against the real difference in Mehl et al., arXiv:2010.07168). So a metal's formation energy can be about 0.1 eV too high for each Sn atom, as our fit to measured intermetallics also finds, with a wide scatter. That changes its energy above the hull only where elemental Sn is a competing phase."], "caution": "The crystal's structure or ground state is in some doubt; see the notes after the results.", "values": {"unscreened_plasma_energy_of_free_electrons_eV": 5.16, "lowest_plasmon_eV": 13.42, "interband_onset_eV": null, "reflectance_percent": {"450 nm": 81, "550 nm": 85, "633 nm": 84, "650 nm": 83}, "permittivity_at_633_nm": {"ε1": -33, "ε2": 21}, "interband_ε2": {"0.5 eV": 203, "0.75 eV": 140, "1 eV": 87, "1.25 eV": 47, "1.5 eV": 39, "2 eV": 19, "3 eV": 6.4, "5 eV": 5.2}, "plasmonic_quality_−ε1/ε2_at_633_nm": 1.6, "colour_CIELAB": {"L*": 94, "a*": -1, "b*": 3, "C*": 3}, "sunlight_absorbed_by_an_opaque_piece_percent": 17, "daylight_through_a_10_nm_film_percent": 18, "absorption_of_a_small_sphere_in_water_um2_per_um3": {"400 to 700 nm": 8.8, "700 to 1350 nm": 1.7}, "mean_interband_ε2_from_800_to_2500_nm": 95}, "structure": {"cell": {"a": 4.739}, "sites": [["Ca", "1a", 0, 0, 0], ["Sn", "3c", 0, 0.5, 0.5]], "relaxed_in": "r²SCAN", "starting_structure": "a measured one from the Crystallography Open Database"}, "ground_state": {"method": "r²SCAN", "program": "dft", "energy_above_hull_meV_per_atom": 53, "magnetic_order": "none"}, "notes_on_the_results": {"notes": ["With the transitions between bands, the lowest plasmon lies at 13.42 eV, where the mean ε₁ rises through zero and ε₂, with the free electrons' part, is 0.15.", "The mean ε₂ of the transitions between bands is already over 1 at 0.3 eV, the lowest energy that is looked at, so no onset is given. A clear window, in which it stays under 1 just above the plasmon, is looked for only where the plasmon lies under 5 eV.", "The absorption of a small sphere of it in water has no strong, clear peak between 0.5 and 5 eV, but rises to 102 μm² per μm³ by 5 eV. The sphere's plasmon needs ε₁ near −3.5 and a small ε₂.", "The remaining notes are on the crystal's structure and ground state.", "Learned potentials relaxed some other structures of this formula and put them higher, and DFT didn't calculate them, so one may still be lower."]}, "run_times": {"this_property": ["r²SCAN single point with independent-particle optics (4 atoms, 9×9×9 k-mesh, 35 empty bands): 1.9 min on 4 vCPUs (AMD EPYC)."]}}